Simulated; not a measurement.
{"formula": "GdVO4", "space_group": "I4_1/amd", "property": "a first look at the mean thermal expansion and, from orthorhombic up, each axis's", "method": {"name": "quasi-harmonic phonons in a learned potential, starting from the crystal as relaxed in r²SCAN", "program": "the learned potential PET-OMat", "settings": {"potential": "PET-OMat"}, "run_in": "PET-OMat", "by_quantity": ["bulk modulus: PET-OMat, Reuss's bound at 300 K, on a structure that the potential relaxed and DFT didn't", "Grüneisen parameter: PET-OMat, quasi-harmonic to first order, on a structure that the potential relaxed and DFT didn't, at 300 K", "heat capacity: PET-OMat, quasi-harmonic to first order, at constant pressure, on a structure that the potential relaxed and DFT didn't, at 300 K", "linear thermal expansion: PET-OMat, quasi-harmonic to first order, on a structure that the potential relaxed and DFT didn't, at 300 K; a mean over directions"], "in_general": "The potential, not DFT, relaxes the crystal, whose phonons are calculated with it pulled and pushed. Grüneisen's relation gives the expansion, at the volume of 0 K. A potential's phonons can change erratically with strain. Which axis expands most is often wrong. The potential gives the forces and stresses. Our own scripts relax the crystal and take its compliance and force constants by finite differences, phonopy interpolates those, and the scripts sum over the modes.", "caveats": ["This first-order formula was chosen here over the full quasi-harmonic one because it matched measured expansions better, and this crystal may have been among those compared."]}, "caution": "Some of these results are doubtful; see the notes after them.", "structure": {"origin_choice": 2, "cell": {"a": 7.214, "c": 6.34}, "sites": [["Gd", "4a", 0, 0.75, 0.125], ["V", "4b", 0, 0.25, 0.375], ["O", "16h", 0, 0.0676, 0.2032]], "relaxed_in": "r²SCAN", "starting_structure": "a measured one from the Crystallography Open Database"}, "values": {"mean_linear_thermal_expansion_at_300_K_by_a_learned_potential_in_10⁻⁶/K": 4.4, "mean_linear_thermal_expansion_from_300_to_1000_K_by_a_learned_potential_in_10⁻⁶/K": null, "mean_Grüneisen_parameter_at_300_K_by_a_learned_potential": 0.68, "thermal_pressure_coefficient_at_300_K_by_a_learned_potential_in_MPa/K": 1.51, "Reuss_bulk_modulus_at_300_K_by_a_learned_potential_in_GPa": "113.6 (and 115.8 at 0 K without vibrations)", "heat_capacity_at_constant_pressure_at_300_K_by_a_learned_potential_in_J/(K·mol_of_atoms)": 19.1, "thermal_expansion_along_a_at_300_K_by_a_learned_potential_in_10⁻⁶/K": -2.6, "thermal_expansion_along_b_at_300_K_by_a_learned_potential_in_10⁻⁶/K": -2.6, "thermal_expansion_along_c_at_300_K_by_a_learned_potential_in_10⁻⁶/K": 18.3}, "notes_on_the_results": {"notes": ["Thermal expansion, quasi-harmonic to first order, in the learned potential PET-OMat, which learned PBE. The potential itself relaxed the crystal, to 14.24 Å³ per atom, and every value here is for that structure, which DFT didn't relax. The phonons are on a dense mesh, with the crystal pulled and pushed a little. The axes are those of its cell in I4_1/amd, with a = 7.29 and c = 6.42 Å. The values along them are very unsure: the length of our pulls alone can part two equivalent directions by 10 × 10⁻⁶/K, as it did when hcp Zr was treated as orthorhombic. It leaves out electrons, spins, defects, melting and other changes of phase, and any anharmonicity beyond the modes' shift with strain. PET-OMat learned the oxides and fluorides of V with a Hubbard U. PET-OMat takes no spins as input, and learned mostly from parallel ones.", "At 300 K the mean linear coefficient is 4.4 × 10⁻⁶/K: −2.6 across c and 18.3 along c. The mean coefficient is 2.1 at 100 K, 3.6 at 200 K, 4.9 at 400 K, 5.2 at 500 K and 5.5 at 700 K. By 1000 K its length along an axis has changed by over 1.7%, beyond which this first-order theory isn't trusted. At face value, and if the crystal stays solid, it gives an average of 5.3 from 300 to 1000 K, which isn't counted as a result. The modes and the stiffness are kept as at 0 K, so a real crystal's coefficient usually rises further when hot.", "At 300 K the coefficient is the mean Grüneisen parameter, 0.68, times the heat capacity, 2.21 J/(K cm³), over three times the bulk modulus, 113.8 GPa by Reuss's bound, all at the volume that zero-point motion gives at 0 K. The first two multiply to the thermal pressure coefficient, by which the pressure rises at fixed volume: 1.51 MPa/K.", "The lowest third of the modes, at 127 cm⁻¹ on average and with 45% of their kinetic energy on Gd, have a Grüneisen parameter of 0.51, and add 1.4 × 10⁻⁶/K to the mean coefficient. For the middle third (267 cm⁻¹, 81% on O) those are 0.82 and 2.0, and for the highest (681 cm⁻¹, 79% on O) 0.76 and 1.0.", "Modes with a negative Grüneisen parameter, which stiffen as the crystal swells, take 1.2 × 10⁻⁶/K from the mean coefficient, which is 21% of what the rest adds. They lie at 136 cm⁻¹ on average, with 70% of their kinetic energy on O.", "If the cell were held, the thermal pressure would grow by 0.78 across c and 4.60 along c, in MPa/K. The compliances that turn that into strain, at the volume of 0 K, are S₁₁ + S₁₂ = 4.96, S₁₃ = −1.40 and S₃₃ = 4.46 per TPa.", "Zero-point motion changes the static crystal's volume by +0.49%, and warming to 300 K by a further +0.23%. That takes the bulk modulus from the static crystal's 115.8 GPa to 113.6. The heat capacity at 300 K is 19.1 J/(K·mol of atoms) at constant volume, and 19.1 at constant pressure."], "on_the_method": {"caveats": ["The phonons are on a dense mesh, with the crystal pulled and pushed a little. The axes are those of its cell in I4_1/amd, with a = 7.29 and c = 6.42 Å. The values along them are very unsure: the length of our pulls alone can part two equivalent directions by 10 × 10⁻⁶/K, as it did when hcp Zr was treated as orthorhombic. It leaves out electrons, spins, defects, melting and other changes of phase, and any anharmonicity beyond the modes' shift with strain."]}}, "run_times": {"this_calculation": ["The learned potential PET-OMat, relaxation (12 atoms): 9 s on 4 vCPUs (AMD EPYC).", "The learned potential PET-OMat, relaxation, and quasi-harmonic phonons in supercells (12-atom unit cell): 79 s on 4 vCPUs (AMD EPYC).", "Together these used 5.9 vCPU-minutes."]}}